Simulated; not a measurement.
{"formula": "Cr2MnNi9", "space_group": "P4/mmm", "property": "relaxed structure and formation energy", "method": {"name": "r²SCAN", "program": "dft", "known_error": "On magnetic metals in our tests, it missed measured formation enthalpies by 0.08 eV per atom and volumes by 2% on average. Its competing phases and elements may have used any of our builds. Put on one zero, their energies agreed within 0.13 meV per atom in nine of ten, but about one magnetic run in fifty ended in another state."}, "notes": ["A learned potential took the relaxation's first steps, and DFT finished it. No distortion of lower symmetry was looked for, except any that an order of spins or orbitals brings, so the crystal may be unstable against one.", "The hull is built from a list of measured and predicted phases of these elements, in the same method. Most of those were relaxed by a learned potential and then loosely by DFT, which in a few left the potential's cell as it was.", "In our tests the cohesive energies of 22 transition metals missed by 0.4 eV per atom on average, and a compound carries its elements' errors in proportion.", "The states at the Fermi level are averaged over about 0.1 eV.", "A label such as Ni1 counts that element's sites, in the structure's order.", "Our list of phases has no other structure of this formula, so none was compared.", "r²SCAN puts the magnetic metals Cr, Fe and Co too low in energy beside many of their compounds, so one that has been made can seem unstable, most of all where that element is among its competing phases. In our tests, the formation energies of CoSb, Co₂P, Zr₂Co, HfCo₂, FeGe, FeSi and Cr₃Si lay about 0.1 to 0.2 eV per atom above measured ones, but those of Pt's alloys with Cr or Fe (CrPt₃, FePt, FePt₃ and Fe₃Pt) lay about as far below.", "r²SCAN can give a metal moments that are too large, or that the real one lacks, and can choose the wrong order."], "values": {"formation_energy_eV_per_atom": -0.044, "energy_above_hull_meV_per_atom": 24, "cohesive_energy_eV_per_atom": 4.38, "band_gap_eV": 0.0, "states_at_fermi_level_per_eV_per_atom": 1.04, "unenhanced_sommerfeld_coefficient_mJ_per_K2_per_mol_of_atoms": 2.44, "density_g_per_cm3": 8.61, "volume_Å3_per_atom": 11.05, "magnetic_order": "ferromagnetic", "kind_of_order_is_decided_in_this_method": true, "net_moment_μB_per_formula_unit": 12.66, "dimensions_of_bonding": 3, "is_polar": false, "nearest_neighbours_Å": {"Cr–Ni": 2.49, "Ni–Ni": 2.49, "Mn–Ni": 2.5}, "neighbours": {"Cr": "12 Ni (4 at 2.49 and 8 at 2.50 Å) [cuboctahedron]", "Mn": "12 Ni (4 at 2.50 and 8 at 2.51 Å) [cuboctahedron]", "Ni1": "4 Mn at 2.50 Å and 8 Ni at 2.51 Å [cuboctahedron]", "Ni2": "8 Ni (4 at 2.49 and 4 at 2.50 Å) and 4 Cr at 2.50 Å [cuboctahedron]", "Ni3": "8 Ni (4 at 2.49 and 4 at 2.50 Å) and 4 Cr at 2.50 Å [cuboctahedron]", "Ni4": "2 Cr at 2.49 Å, 8 Ni (6 at 2.50 and 2 at 2.51 Å) and 2 Mn at 2.51 Å [cuboctahedron]"}, "shortest_distances_of_other_pairs_Å": {"Cr–Cr": 3.53, "Mn–Mn": 3.53, "Cr–Mn": 3.54}, "lowest_mixture_of_other_formulas": [{"formula": "Ni", "share_of_atoms": 0.5}, {"formula": "MnNi3", "space_group": "Pm-3m", "share_of_atoms": 0.333, "formation_energy_eV_per_atom": -0.203, "structure_is_from": "the Materials Project"}, {"formula": "Cr", "share_of_atoms": 0.167}], "energy_above_that_mixture_meV_per_atom": 24}, "structure": {"cell": {"a": 3.533, "c": 10.624}, "sites": [["Cr", "2g", 0, 0, 0.3335], ["Mn", "1a", 0, 0, 0], ["Ni", "1c", 0.5, 0.5, 0], ["Ni", "2e", 0, 0.5, 0.5], ["Ni", "2h", 0.5, 0.5, 0.3345], ["Ni", "4i", 0, 0.5, 0.1681]], "relaxed_in": "r²SCAN", "before_relaxation": {"source": "a calculated one from the Alexandria database", "space_group": "P4/mmm", "cell": {"a": 3.552, "c": 10.657}, "sites": [["Cr", "2g", 0, 0, 0.3318], ["Mn", "1a", 0, 0, 0], ["Ni", "1c", 0.5, 0.5, 0], ["Ni", "2e", 0, 0.5, 0.5], ["Ni", "2h", 0.5, 0.5, 0.3349], ["Ni", "4i", 0, 0.5, 0.1693]]}}, "notes_on_the_results": {"notes": ["The formation energy is relative to antiferromagnetic bcc Cr, antiferromagnetic δ-Mn (lower in r²SCAN than its usual form) and ferromagnetic fcc Ni.", "The relaxed crystal is itself among the listed phases, one from Alexandria."]}, "run_times": {"relaxation_and_ground_state": ["The learned potential PET-OMat, first guess at the structure, which DFT may not use (12 atoms): 10 s on 4 vCPUs (AMD EPYC).", "r²SCAN single point, 7 runs (12 atoms, spin-polarised): from 14 s (100 k-points) to 37 s (324 k-points, light settings) on 4 vCPUs (AMD EPYC), summing to 3.0 min.", "r²SCAN single point, 14 runs (spin-polarised): from 15 s (24 atoms, 162 k-points, light settings) to 1.7 min (48 atoms, 121 k-points, light settings) on 16 vCPUs, summing to 8.3 min.", "r²SCAN relaxation, 3 runs (spin-polarised): from 17 s (12 atoms, 288 k-points, 5 steps) to 1.7 min (48 atoms, 121 k-points, 5 steps) on 16 vCPUs (AMD EPYC), summing to 2.7 min.", "r²SCAN single point with band energies (12 atoms, 726 k-points, bands at 164 k-points, spin-polarised): 37 s on 16 vCPUs (AMD EPYC).", "Together these used 3.3 vCPU-hours."]}}